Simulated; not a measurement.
{"step": "Si–Si + H₂ → Si–H + H–Si", "site": "a vacancy of O", "place": "1.9 Å into the amorphous SiO₂ from interface 1, orthorhombic HfO₂(100) under amorphous SiO₂", "stack": "orthorhombic HfO₂(100) on amorphous SiO₂", "series": ["the reactions of one O vacancy (at O254, a vacancy of O) in a stack of orthorhombic HfO₂(100) on amorphous SiO₂, by the reagent", "the step Si–Si + H₂ → Si–H + H–Si, at the O vacancy of amorphous SiO₂ in a stack of orthorhombic HfO₂(100) on amorphous SiO₂, by its depth at interface 1, orthorhombic HfO₂(100) under amorphous SiO₂", "Si–Si + H₂ → Si–H + H–Si, at the vacancy that O254 leaves in a stack of orthorhombic HfO₂(100) on amorphous SiO₂, and in stacks of the same bonding, by the share of Zr among Hf and Zr"], "model": "The clean cell has 261 atoms and is 11.3 × 11.3 Å in the plane. It repeats 13 Å of orthorhombic HfO₂ and 13 Å of amorphous SiO₂, with no vacuum. The periodic stack has 13 Å of orthorhombic HfO₂(100), at its own lattice, and 13 Å of amorphous SiO₂, with two abrupt interfaces and no hydrogen. The crystal's longest axis is normal to the interfaces, so it is polarised along them, and not across them. The glass was melted and quenched between the crystal's faces, with springs to keep the crystal whole, on the learned potential NEP89, and then annealed on the learned potential PET-MAD, while a restraint kept the layers from polarising along the normal. This one was chosen from 8 that r²SCAN relaxed, by their energies, gaps, built-in fields and odd coordinations. r²SCAN aged it by keeping whichever of 210 local disturbances lowered it, and relaxed its atoms and its period. It is one model of many possible local structures.", "method": "Plane-wave PAW DFT in our DFT code, with waves that fade out about a cutoff of 510 eV and end at 561, the one k-point (¼, ¼, ¼) and 0.01 eV of Gaussian smearing. A model of springs sketched routes for this step, with its possible partners and the sides from which they meet. A learned potential followed those, and proposed 4 routes. The meta-GGA r²SCAN took a single point at each one's top, and relaxed the ends of the lowest 3, with all atoms free in a fixed lattice. It ran a climbing-image nudged elastic band of five inner images on 1 of them. The screened hybrid HSE06 then relaxed that route's ends and band again. The values in the double range-separated hybrid HISS are single points on HSE06's structures. The values in r²SCAN+rVV10 and the GGA RPBE are single points on r²SCAN's structures. The periodic images of each stage's fitted dipole are removed by this study's own model of layered dielectrics. Every functional's start, top and end were solved with a search for lower electronic states. This is one step at one site of one model, and another mechanism can be lower. The energies have no vibrations, tunnelling or temperature.", "known_errors": "Against 10 measured activation energies of H₂'s reaction with dangling bonds and of the H's loss, with zero-point terms, HSE06 was 0.35 eV off on average (16% of their size). That missed our marks, but beat predicting no change between like cases. The others' mean misses were: HISS 0.36 eV (17%), r²SCAN 0.39 eV (18%). At the Si and Ge of a channel, its barriers counted from H₂ in the gas were on average 0.33 eV too low (21%), and its energies to free an H atom 0.48 eV too high (18%). Some of the measured barriers count from H₂ dissolved in the oxide, which could move that first error by 0.1 eV (6%) either way. Those are all in Si, SiGe, SiC or SiO₂, and no other material's, passivant's or step's energy was checked. In 162 cases drawn at random, a wider search from another seed found a top over 0.1 eV lower in r²SCAN for 11, by up to 1.05 eV (65% of its barrier). In 124 cases, VASP's r²SCAN barrier on the same structures differed by 0.01 eV on average (0.9%). A site alone was relaxed once from the clean stack's structure, with no search for lower forms. ", "notes": ["In HSE06 and r²SCAN an atom over 5 Å away moves by over 0.4 Å between the ends, so the energies may include a change in the stack itself.", "In r²SCAN another route's end, with the products placed otherwise, lies 0.10 eV under this one's, so the barrier from there is that much higher."], "conventions": "The reaction energy is the end's less the start's. Each is this route's own local minimum, with the reactants or the products side by side, and their lowest form can lie well under it. Atoms keep their numbers in the clean stack, but for added ones and the site's own H, which follow those, and z runs across the layers. Each near atom is given in one periodic image, so a bond may cross the cell's edge. An IAO charge is an atom's charge in our DFT code's intrinsic atomic orbitals.", "bonds_in_HSE06": {"broken": ["Si162–Si169", "H262–H263"], "formed": ["Si162–H263", "Si169–H262"]}, "barrier_eV": {"HSE06": 2.41, "HISS": 2.55, "r²SCAN": 2.38, "r²SCAN+rVV10": 2.39, "RPBE": 2.5}, "reverse_barrier_eV": {"HSE06": 2.05, "HISS": 2.26, "r²SCAN": 1.97, "r²SCAN+rVV10": 1.95, "RPBE": 1.78}, "reaction_energy_eV": {"HSE06": 0.37, "HISS": 0.29, "r²SCAN": 0.42, "r²SCAN+rVV10": 0.44, "RPBE": 0.72}, "eV over the neutral site alone and H₂ in the gas": {"start": {"HSE06": 0.23, "HISS": 0.18, "r²SCAN": 0.14, "r²SCAN+rVV10": 0.02, "RPBE": 0.5}, "top": {"HSE06": 2.64, "HISS": 2.73, "r²SCAN": 2.53, "r²SCAN+rVV10": 2.41, "RPBE": 3.0}, "end": {"HSE06": 0.6, "HISS": 0.47, "r²SCAN": 0.56, "r²SCAN+rVV10": 0.46, "RPBE": 1.23}}, "agreement_of_the_functionals": {"spread_of_the_barrier": "0.17 eV, or 7% of HSE06's barrier", "all_give_the_reaction_energy_one_sign": true}, "paths": {"HSE06": {"distance_along_it_angstrom": [0.0, 0.78, 2.06, 2.99, 4.12, 5.29, 6.57], "uncorrected_energy_eV": [0.0, 0.03, 0.54, 2.42, 0.89, 0.51, 0.37], "lengths_angstrom": {"Si162–Si169": [2.4, 2.4, 2.47, 2.76, 3.06, 3.07, 3.1], "Si162–H263": [3.16, 2.7, 2.27, 1.75, 1.49, 1.46, 1.45], "Si169–H262": [2.74, 2.78, 2.18, 1.69, 1.5, 1.47, 1.45], "H262–H263": [0.75, 0.74, 0.75, 1.19, 1.99, 2.06, 2.09]}}, "r²SCAN": {"distance_along_it_angstrom": [0.0, 0.92, 1.95, 2.92, 4.16, 5.28, 6.44], "uncorrected_energy_eV": [0.0, 0.07, 0.53, 2.39, 0.82, 0.54, 0.42], "lengths_angstrom": {"Si162–Si169": [2.39, 2.41, 2.47, 2.75, 3.03, 3.05, 3.07], "Si162–H263": [3.07, 2.67, 2.3, 1.75, 1.49, 1.46, 1.45], "Si169–H262": [2.75, 2.66, 2.25, 1.69, 1.5, 1.47, 1.46], "H262–H263": [0.75, 0.74, 0.75, 1.2, 2.05, 2.06, 2.1]}}}, "hydrogen's_vibrations_in_r²SCAN": {"moving_atoms_with_all_others_held": ["H262", "H263"], "harmonic_modes_per_cm": {"start": [142, 311, 358, 509, 560, 4350], "top": ["1125i", 711, 1011, 1125, 1526, 2120], "end": [580, 850, 887, 1253, 2320, 2433], "H₂ in the gas": [4437]}, "zero_point_energy_to_add_eV": {"barrier": {"H": 0.016, "D": 0.012}, "top_over_H₂_in_the_gas": {"H": 0.13, "D": 0.09}, "reverse_barrier": {"H": -0.114, "D": -0.08}, "reaction_energy": {"H": 0.13, "D": 0.092}}}, "rates": {"about": "Estimates as (kT/h) exp(−barrier/kT), with any zero-point term above, and with no entropy or tunnelling. They are for atoms that already lie as at that end, so the supply of a reactant isn't in them. A barrier under 0.15 eV has none, nor has a path with no top between its ends, or an end that is held or that lies over a dip. The isotope ratio is from the harmonic partition functions of the modes above. An error of 0.1 eV is a factor of 18 at 125 °C, and of 6 at 400 °C.", "forward at 125 °C": {"log10_per_second": {"HSE06": -17.8, "HISS": -19.6, "r²SCAN": -17.4, "r²SCAN+rVV10": -17.5, "RPBE": -18.9}, "spread_in_decades": 2.2, "rate_over_that_with_D_for_every_moving_H": 1.8}, "forward at 400 °C": {"log10_per_second": {"HSE06": -5.0, "HISS": -6.1, "r²SCAN": -4.8, "r²SCAN+rVV10": -4.9, "RPBE": -5.7}, "spread_in_decades": 1.3, "rate_over_that_with_D_for_every_moving_H": 1.9}, "reverse at 125 °C": {"log10_per_second": {"HSE06": -11.6, "HISS": -14.2, "r²SCAN": -10.6, "r²SCAN+rVV10": -10.3, "RPBE": -8.2}, "spread_in_decades": 6.0, "rate_over_that_with_D_for_every_moving_H": 2.9}, "reverse at 400 °C": {"log10_per_second": {"HSE06": -1.3, "HISS": -2.9, "r²SCAN": -0.7, "r²SCAN+rVV10": -0.6, "RPBE": 0.7}, "spread_in_decades": 3.6, "rate_over_that_with_D_for_every_moving_H": 2.0}}, "electrons_in_HSE06": {"gap of orthorhombic HfO₂, eV": 6.03, "start": {"iao_charges": {"H262": -0.02, "H263": 0.05, "Si169": 1.28, "Si162": 1.43}}, "top": {"iao_charges": {"H262": -0.2, "H263": 0.04, "Si169": 1.39, "Si162": 1.49}, "localised orbitals over the valence edge of orthorhombic HfO₂": [{"eV": 1.05, "spin": "both", "filling": 1.0, "largest_shares": {"H262": 0.34, "H263": 0.14, "Si162": 0.12, "Si169": 0.07}}, {"eV": 6.24, "spin": "both", "filling": 0.0, "largest_shares": {"Hf41": 0.11, "Si162": 0.09, "Si169": 0.08, "H263": 0.07}}]}, "end": {"iao_charges": {"H262": -0.13, "H263": -0.2, "Si169": 1.44, "Si162": 1.62}}}, "ends_in_HSE06": {"start": [{"atom": "H262", "bonds_angstrom": {"H263": 0.747}}, {"atom": "H263", "bonds_angstrom": {"H262": 0.747}}, {"atom": "Si169", "bonds_angstrom": {"O233": 1.627, "O214": 1.64, "O242": 1.704, "Si162": 2.399}, "bond_angles_degrees": [97.2, 99.0, 103.5, 105.2, 113.7, 132.7]}, {"atom": "Si162", "bonds_angstrom": {"O235": 1.62, "O209": 1.624, "O210": 1.629, "Si169": 2.399}, "bond_angles_degrees": [104.7, 107.0, 107.4, 111.4, 113.0, 113.3]}], "end": [{"atom": "H262", "bonds_angstrom": {"Si169": 1.454}}, {"atom": "H263", "bonds_angstrom": {"Si162": 1.445}}, {"atom": "Si169", "bonds_angstrom": {"H262": 1.454, "O233": 1.629, "O214": 1.631, "O242": 1.695}, "bond_angles_degrees": [95.0, 101.4, 101.8, 102.9, 125.3, 126.4]}, {"atom": "Si162", "bonds_angstrom": {"H263": 1.445, "O235": 1.594, "O209": 1.621, "O210": 1.634}, "bond_angles_degrees": [96.4, 107.0, 107.1, 107.6, 117.6, 121.6]}]}, "near_atoms_in_HSE06_angstrom": {"start": {"H263": [-1.61, -1.24, -0.69], "H262": [-1.45, -0.51, -0.69], "Si169": [1.14, 0.33, -0.99], "Si162": [0.77, -0.47, 1.24], "O210": [-0.8, -0.49, 1.67], "O233": [1.16, -1.01, -1.92], "O214": [0.36, 1.43, -1.92], "O235": [1.23, -2.02, 1.27], "O209": [1.56, 0.44, 2.33], "O242": [2.74, 0.82, -1.29], "O213": [-1.71, 2.57, 0.86], "Si182": [-1.51, -0.19, 3.09], "O194": [0.44, 2.76, 2.37], "O241": [-2.95, 1.34, -1.38], "Hf46": [-0.41, -2.05, -2.93], "Si185": [0.82, 1.5, 3.32], "O121": [-1.31, -0.3, -3.48], "Si165": [-2.61, 2.69, -0.47], "O141": [3.8, -0.08, 0.86], "O135": [1.64, 3.37, -0.79], "O243": [-2.0, -2.84, -2.15], "O149": [-0.46, 0.71, 3.94], "Si181": [-1.01, 3.41, 2.08], "Si154": [4.05, 1.09, -0.23], "Si186": [1.3, -3.13, 2.47], "O232": [-1.32, -4.09, 0.43], "Hf44": [3.0, -0.9, -3.08], "Hf50": [2.04, 2.73, -2.7], "O202": [1.53, -2.26, 3.83], "O197": [-4.29, -1.21, -1.52], "O119": [2.44, 1.04, -3.95]}, "top, those over 0.1 Å from the start": {"H263": [0.0, 0.0, 0.0], "H262": [-0.71, -0.01, -0.95], "Si169": [0.93, 0.32, -1.18], "Si162": [0.84, -0.62, 1.41], "O210": [-0.75, -0.69, 1.77], "O214": [0.43, 1.55, -2.12], "O235": [1.33, -2.14, 1.31], "O209": [1.58, 0.34, 2.47], "O242": [2.61, 0.76, -1.26], "Si182": [-1.55, -0.29, 3.12], "O194": [0.42, 2.64, 2.34], "O243": [-2.05, -2.72, -2.04], "Si154": [3.94, 1.0, -0.24], "Si186": [1.35, -3.26, 2.51]}, "end, those over 0.1 Å from the start": {"H263": [1.5, -0.61, 0.24], "H262": [0.2, 1.02, -0.02], "Si169": [1.0, 0.61, -1.17], "Si162": [0.92, -0.9, 1.53], "O210": [-0.7, -0.75, 1.68], "O233": [0.97, -0.84, -1.91], "O214": [0.44, 1.62, -2.32], "O235": [1.24, -2.46, 1.52], "O209": [1.6, 0.1, 2.61], "O213": [-1.77, 2.45, 0.84], "Si182": [-1.55, -0.39, 3.03], "O194": [0.42, 2.42, 2.29], "Si185": [0.76, 1.26, 3.39], "O243": [-2.05, -2.68, -2.04], "O149": [-0.56, 0.5, 3.96], "Si181": [-0.99, 3.2, 2.06], "Si186": [1.39, -3.57, 2.68], "O232": [-1.22, -4.19, 0.56], "Hf50": [2.09, 2.87, -2.82], "O202": [1.7, -2.65, 3.98], "O119": [2.47, 1.13, -4.01]}}, "run_times": ["r²SCAN relaxation in our DFT code (261 atoms): 95 s on 16 vCPUs (AMD EPYC).", "r²SCAN single point with a search for lower states in our DFT code, 5 runs (260 to 262 atoms): 261 to 702 s each on 16 vCPUs (AMD EPYC, AMD EPYC 9755, Intel Xeon).", "sketches of the reaction's routes from a model of springs: 4 s on 2 vCPUs (AMD EPYC).", "searches for saddles and their ends with a learned potential, and not DFT (262 atoms): 38 s on one shared H100.", "r²SCAN single point in our DFT code, 4 runs (262 atoms): 66 to 213 s each on 16 vCPUs (AMD EPYC, AMD EPYC 9755, Intel Xeon).", "r²SCAN relaxation of a reaction's end in our DFT code, 7 runs (260 to 262 atoms): 159 to 560 s each on 16 vCPUs (AMD EPYC, AMD EPYC 9755, Intel Xeon).", "r²SCAN elastic band in our DFT code (262 atoms): 987 s on 32 vCPUs (Intel Xeon).", "HSE06 relaxation in our DFT code (261 atoms): 481 s on 32 vCPUs (AMD EPYC).", "HSE06 single point with a search for lower states in our DFT code (261 atoms): 63 s on one H200.", "HSE06 relaxation of a reaction's end in our DFT code, 3 runs (260 to 262 atoms): 406 to 484 s each on 32 vCPUs (AMD EPYC, Intel Xeon).", "HSE06 elastic band in our DFT code (262 atoms): 5,379 s on 32 vCPUs (AMD EPYC).", "HSE06 single point with a search for lower states in our DFT code, 3 runs (262 atoms): 1,359 to 3,880 s each on 32 vCPUs (AMD EPYC, Intel Xeon).", "HSE06 single point with a search for lower states in our DFT code (260 atoms): 59 s on one H100.", "HISS single point with a search for lower states in our DFT code, 3 runs (262 atoms): 1,553 to 2,842 s each on 32 vCPUs (AMD EPYC, Intel Xeon).", "HISS single point with a search for lower states in our DFT code (261 atoms): 75 s on one H200.", "HISS single point with a search for lower states in our DFT code (260 atoms): 77 s on one H100.", "RPBE single point with a search for lower states in our DFT code, 4 runs (260 to 262 atoms): 175 to 509 s each on 16 vCPUs (AMD EPYC, AMD EPYC 9755, Intel Xeon, Intel Xeon 6975P-C).", "RPBE single point with a search for lower states in our DFT code (261 atoms): 12 s on one H100.", "r²SCAN+rVV10 single point with a search for lower states in our DFT code, 4 runs (260 to 262 atoms): 292 to 397 s each on 16 vCPUs (AMD EPYC, AMD EPYC 9755, Intel Xeon 6975P-C).", "r²SCAN+rVV10 single point with a search for lower states in our DFT code (261 atoms): 14 s on one H100.", "r²SCAN displacements of hydrogen in our DFT code, 3 runs (262 atoms): 593 to 1,353 s each on 16 vCPUs (AMD EPYC, Intel Xeon)."]}